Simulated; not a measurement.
{"formula": "AgSCN", "space_group": "Pnnm", "property": "lattice thermal conductivity", "of": {"temperature_K": 300}, "method": {"name": "the phonons' Boltzmann equation with three-phonon, four-phonon and isotope scattering, and wave-like tunnelling between branches, on forces from r²SCAN", "program": "The DFT code, phono3py 4.13 and FourPhonon 1.3, with our own scripts for the force constants", "known_error": "In our tests near 300 K, some in PBEsol, crystals that were too anharmonic for this method or had imaginary modes came out at 0.3 to 4 times the measured value."}, "notes": ["The crystal is taken as perfectly ordered, and any mixing of its elements on one kind of site, as in a solid solution, would usually lower the conductivity, and greatly if their masses differ widely.", "Wavevectors q are in the reciprocal axes of the conventional cell.", "The remaining notes are on the crystal's structure and ground state.", "r²SCAN puts Cu's and Ag's filled d levels too high, so such a compound's gap is typically 0.6 to 1.1 eV too narrow, and can close."], "caution": "Some of these results are doubtful; see the notes after them.", "structure": {"cell": {"a": 6.939, "b": 11.259, "c": 4.143}, "sites": [["Ag", "4g", 0.1681, 0.1443, 0], ["C", "4g", 0.3461, 0.8719, 0], ["N", "4g", 0.2492, 0.9567, 0], ["S", "4g", 0.4777, 0.7498, 0]], "relaxed_in": "r²SCAN", "starting_structure": "a calculated one from the Materials Project"}, "values": {"conductivity_W_per_m_K": null}, "ground_state": {"method": "r²SCAN", "program": "dft", "energy_above_hull_meV_per_atom": 276, "magnetic_order": "none"}, "notes_on_the_results": {"notes": ["The conductivity isn't settled, since at 300 K the calculated widths of its phonons are on average 37.2% of their frequencies, counting none as over 100%, and we trust this perturbation theory only up to 8%. Without four-phonon scattering, whose calculated rates are unsure once they are so high, the mean width would be 9.6%. The fitted force constants give no imaginary phonon.", "The solution itself came to 0.59 W/(m K), as a mean over directions. That and the figures below may be far off, and count as no values. In our tests, crystals that were too anharmonic mostly came out at 0.4 to 0.9 times their measured conductivities, but CuI at 4 times. The force constants were fitted to the forces in 86 randomly displaced supercells, with Born charges found by perturbation theory with r²SCAN.", "By direction, the solution came to 0.56 W/(m K) along a, 0.97 along b and 0.25 along c.", "The heat capacity is 1.62 MJ/(m³ K). In displacements as large as classical thermal motion's, the cubic forces are 20% of the harmonic ones. The strongest bonds set that figure, which says little of a loosely held atom. Over all the modes, most of which carry little heat, the phonons' widths are on average 37.2% of their frequencies, and would be 9.6% without four-phonon scattering. Four-phonon collisions make 57% of the scattering of those that carry the heat.", "Half of the heat is carried by phonons below 21 cm⁻¹, and nine tenths below 121, in a spectrum that reaches 2174 and whose widest gap runs from 778 to 2153. Half is carried by free paths of over 2.5 nm, in modes that hold 0.90% of the heat capacity. Half is carried by phonons that are faster than 1.2 km/s, and half by those that live longer than 2.3 ps. These medians follow whichever modes still carry the heat, so more scattering can raise them. Those figures are of the mean over directions. In the worst one, half of the heat is carried by modes that hold 0.22% of the heat capacity, and the carriers' velocities have a median component that way of 1.0 km/s, and their lifetimes a median of 4.8 ps. In the best, those are 0.91%, 0.91 km/s and 1.2 ps.", "By frequency, in steps of 20 cm⁻¹ from zero, the shares of the heat are 44, 29, 7, 5, 2, 4, 1, 2 and 4%, with 3% above 180. By branch, counted from the lowest at each wavevector, the first 6 carry 20, 23, 9, 8, 8 and 5%, and the other 42 together 28%.", "These are the 8 modes with the largest shares of the heat on this mesh of 455 wavevectors, each with its number of equivalent wavevectors, its frequency, speed and lifetime, and their joint share: branch 2 at q = (0, 0, 1/13), ×2, 8 cm⁻¹, 1.3 km/s, 49 ps, 6.5%; branch 4 at q = (1/7, 0, 0), ×2, 21 cm⁻¹, 2.8 km/s, 5.2 ps, 3.8%; branch 1 at q = (0, 0, 1/13), ×2, 7 cm⁻¹, 1.0 km/s, 39 ps, 3.4%; branch 2 at q = (0, 1/5, 1/13), ×4, 14 cm⁻¹, 1.4 km/s, 12 ps, 3.4%; branch 3 at q = (0, 0, 1/13), ×2, 13 cm⁻¹, 2.0 km/s, 9.6 ps, 3.2%; branch 2 at q = (1/7, 0, 1/13), ×4, 12 cm⁻¹, 1.4 km/s, 9.3 ps, 2.7%; branch 1 at q = (0, 1/5, 1/13), ×4, 11 cm⁻¹, 1.3 km/s, 9.4 ps, 2.1%; branch 1 at q = (1/7, 0, 0), ×2, 8 cm⁻¹, 1.1 km/s, 17 ps, 1.9%. The modes nearest Γ also stand for the longer waves that the mesh misses, so their shares, and those of the lowest frequencies, depend on the mesh. The four-phonon rates are sampled at random, so the lifetime and share of a mode that is scattered mostly that way can be far off.", "It would be 40% higher without four-phonon scattering, the same with one isotope of each element, and the same by relaxation times, which treat every collision as resisting the flow. Tunnelling between modes gives 79% of it, or 0.47 W/(m K), which is left out of the shares of the heat above. Our own correction for the longest sound waves, which phono3py's mesh samples poorly, gives 3% of the conductivity. In grains of 100 nm, whose walls scatter every phonon, it is 0.58 W/(m K), or 98% as much. That includes 0.47 W/(m K) of tunnelling, which was calculated again with the walls' scattering added to the modes' widths. Of the heat in those grains, tunnelling aside, half is carried below 23 cm⁻¹ and nine tenths below 133, and the lowest three branches carry 48%. With tunnelling, the conductivity within such a grain is 0.55 W/(m K) along a, 0.97 along b and 0.23 along c. Tunnelling isn't calculated again for the mean values without four-phonon scattering and with one isotope of each element, but is held at 0.47 W/(m K).", "By the fitted force constants, the lowest optical mode at Γ is 17 cm⁻¹, moving the atoms mostly along c, with 83% of its kinetic energy on Ag and 16% on S; and the lowest mode of the waves that double the cell, at q = (0, 1/2, 0), is 12 cm⁻¹, moving the atoms mostly along c, with 76% of its kinetic energy on Ag and 17% on S. Under 40 cm⁻¹ the fit can be off by tens of cm⁻¹, and can hide a weak instability. A mode can be low because its atoms are heavy, so these shares needn't show which atom is held most loosely.", "At 300 K its phonons are strongly damped. Heat then also shifts their frequencies, which is left out, and can change the value by a third or more. The widths and the four-phonon share may be too high, and the conductivity too low, since the crystal has stiff bonds, with phonons up to 2174 cm⁻¹, and where such bonds swing, as in a molecular ion, this method can overstate four-phonon scattering.", "In its harmonic spectrum, by frozen waves, a mode at Γ or on the zone's boundary is too soft, beside the calculation's noise, to be sure of its frequency or that it's real.", "The remaining notes are on the crystal's structure and ground state.", "Another structure of this formula, a measured one (COD 8100412) in space group C2/c, lies 7 meV per atom below the crystal."]}, "run_times": {"this_property": ["Drawing of randomly displaced supercells: 2 s on 4 vCPUs (AMD EPYC).", "r²SCAN single point, 68 runs: from 6 s (80 atoms, 3 k-points) to 15 s (80 atoms, 4 k-points) on 16 vCPUs (AMD EPYC), summing to 11 min.", "r²SCAN single point, 22 runs: from 15 s (48 atoms, 2 k-points) to 26 s (64 atoms, 3 k-points) on 4 vCPUs (AMD EPYC), summing to 7.2 min.", "r²SCAN DFPT permittivity and Born charges with their ground state (16 atoms, 48 k-points, further k-points of its own for the field's response): 29 s on 16 vCPUs (AMD EPYC).", "phono3py and FourPhonon, phonon Boltzmann transport with three-phonon scattering and randomly sampled four-phonon processes, after a fit of force constants to given forces (16 atoms, 455 three-phonon q-points): 3.2 min on 16 vCPUs (AMD EPYC).", "Together these used 4.4 vCPU-hours."]}}